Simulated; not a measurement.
{"material": "NiSi on diamond(111)", "family": "contacts to diamond", "design": {"semiconductor": "diamond", "face": "(111)", "contact": "NiSi", "termination": null}, "name": "NiSi on diamond(111)", "semiconductor": "diamond", "semiconductor_face": "(111)", "contact": "NiSi", "contact_structure": "MnP type", "contact_space_group": "Pnma", "spin": "none, so any magnetic order is left out", "terminating_element": null, "segregated_element": null, "method": "Periodic cells of alternating semiconductor and contact, each with two interfaces and its own orientation of the contact, which takes the strain. The learned potential PET-MAD chose each cell's endings and arrangement. Our DFT code then relaxed all but the semiconductor's middle in r²SCAN (PAW, 480 eV). A barrier joins r²SCAN's Fermi level to the bulk's HSE06 band edges through the electrostatic potential in that middle, with spin–orbit coupling in the valence edge. It and the interface energy are means of the cell's two interfaces. The interface energy is against the bulk semiconductor and the strained contact, whose strain energy is the learned potential's, at the chemical potentials given, which are in the middle of any range that is left free, and against the pure element for any added atoms. That with no reservoir has each cell at the potentials that favour it least, of those that the two crystals allow. A relaxation has settled once its forces are under 0.12 eV/Å and the next step promises under 0.03 eV, or once they are under 0.35 eV/Å and two steps have gained under 0.03 eV.", "check_against_measurements": {"summary": "This method failed its comparison with measurements on such contacts. Against published hole barriers of 38 contacts on bare or terminated diamond, it was 0.62 eV off (root mean square), and 0.31 eV too high on average. The difference between two contacts or terminations was 0.66 eV off, which ties with the 0.67 eV of predicting none. Compounds and interface energies are unchecked. That comparison came before terminated faces were made to keep their order, and a rerun of most of those cases was no better. The calculated gap is 5.30 eV, against a measured 5.47 (as quoted by Baumann and Nemanich, Journal of Applied Physics 83, 2072, 1998). So these values are this method's, and aren't known to be a real contact's.", "properties": {}}, "notes": ["with one cell, the barrier is that of the arrangement found, and another search could give a different one", "every interface is clean and at 0 K; the search lets the outer 3 to 4 Å of each crystal mix, which for a reactive metal can take up most or all of the contact, as that may be only 11 Å thick", "the search is short and can miss the lowest arrangement, and the barriers have no image lowering or band bending", "the k-mesh is shifted to leave out the zone's centre, so states at a band's very edge aren't sampled; a negative barrier means that the Fermi level lies in the band, and its size is rough", "VASP supplied the band edges' small steps from the k-mesh to the true extrema, and the spin–orbit shift"], "caution": "Some of these results are doubtful; see the notes after them.", "electron_barrier_eV": 4.66, "hole_barrier_eV": 0.64, "hse06_band_gap_eV": 5.3, "interface_energy_J_per_m2": 3.13, "interface_energy_with_no_reservoir_J_per_m2": 3.13, "values_are": "means over the cells", "cells_without_a_result": 0, "barrier_standard_error_eV": 0.15, "barrier_standard_error_is": "from the difference between a cell's two interfaces", "chemical_potentials_against_the_elements_eV": {"C": 0.0, "Ni": -0.48, "Si": -0.48}, "cells": [{"contact_face": "(100)", "contact_strains_percent": [3.6, -0.5], "area_angstrom2": 38.4, "formula": "C140Ni20Si20", "electron_barrier_eV": 4.66, "hole_barrier_eV": 0.64, "interface_energy_J_per_m2": 3.13, "rough_electron_barriers_at_the_semiconductors_upper_and_lower_faces_from_the_field_in_its_middle_eV": [4.51, 4.81], "k_mesh": [6, 6, 1], "largest_force_eV_per_angstrom": 0.221, "relaxation_settled": true, "thickest_mixed_layer_angstrom": 0.0, "contact_atoms": 40, "contact_atoms_over_3.6_angstrom_from_the_semiconductors": 26, "structure_from_the_learned_potential": {"lattice_angstrom": [[-1.259, 6.541, 0.0], [-5.035, -4.361, 0.0], [-1.528, 0.575, 33.648]], "species": ["Ni", "Ni", "Ni", "Ni", "Ni", "Ni", "Ni", "Si", "Si", "Si", "Si", "C", "C", "C", "C", "C", "C", "C", "C", "C", "C", "C", "C", "C", "C", "C", "C", "C", "C", "C", "C", "C", "C", "C", "C", "C", "C", "C", "C", "C", "C", "C", "C", "C", "C", "C", "C", "C", "C", "C", "C", "C", "C", "C", "C", "C", "C", "C", "C", "C", "C", "C", "C", "C", "C", "C", "C", "C", "C", "C", "C", "C", "C", "C", "C", "C", "C", "C", "C", "C", "C", "C", "C", "C", "C", "C", "C", "C", "C", "C", "C", "C", "C", "C", "C", "C", "C", "C", "C", "C", "C", "C", "C", "C", "C", "C", "C", "C", "C", "C", "C", "C", "C", "C", "C", "C", "C", "C", "C", "C", "C", "C", "C", "C", "C", "C", "C", "C", "C", "C", "C", "C", "C", "C", "C", "C", "C", "C", "C", "C", "C", "C", "C", "C", "C", "C", "C", "C", "C", "C", "C", "Si", "Si", "Si", "Si", "Ni", "Ni", "Ni", "Ni", "Ni", "Si", "Si", "Si", "Si", "Ni", "Ni", "Ni", "Ni", "Si", "Si", "Si", "Si", "Ni", "Ni", "Ni", "Ni", "Si", "Si", "Si", "Si"], "cartesian_positions_angstrom": [[-4.237, -0.512, -12.441], [-2.053, 4.151, -12.368], [-1.815, 1.557, -12.209], [-4.262, 2.116, -12.071], [-2.527, -1.476, -10.625], [-5.16, -1.543, -10.502], [-1.128, 5.238, -10.521], [-2.42, 3.093, -10.428], [-3.876, 0.469, -10.409], [-1.201, 0.524, -10.347], [-5.13, 3.145, -10.315], [-2.518, -1.461, -8.499], [-3.775, 0.731, -8.478], [-5.048, -1.471, -8.479], [-2.522, 2.91, -8.477], [-1.25, 5.105, -8.489], [-1.265, 0.725, -8.448], [-5.027, 2.91, -8.438], [-3.779, -0.736, -8.004], [-1.251, 3.641, -8.003], [-2.519, 1.454, -7.981], [-1.263, -0.732, -7.988], [-5.034, 1.452, -7.976], [-3.774, 3.64, -7.966], [-5.039, -2.907, -7.954], [-2.524, 1.457, -6.422], [-3.78, -0.722, -6.423], [-1.266, 3.641, -6.429], [-5.036, 1.453, -6.418], [-1.257, -0.732, -6.418], [-3.766, 3.64, -6.412], [-5.034, -2.902, -6.409], [-2.516, -0.0, -5.915], [-1.262, 2.187, -5.91], [-5.042, -0.002, -5.916], [-3.77, -2.173, -5.91], [-6.294, 2.182, -5.911], [-3.779, 2.184, -5.909], [-2.516, 4.363, -5.899], [-6.29, 2.173, -4.368], [-3.777, -2.181, -4.368], [-2.521, -0.004, -4.367], [-5.035, -0.001, -4.371], [-1.265, 2.176, -4.366], [-3.774, 2.177, -4.369], [-2.518, 4.358, -4.361], [-5.04, -1.458, -3.858], [-1.26, 5.081, -3.848], [-3.778, 0.725, -3.85], [-5.032, 2.906, -3.852], [-1.258, 0.722, -3.858], [-2.517, 2.906, -3.852], [-2.519, -1.458, -3.856], [-5.036, -1.454, -2.313], [-1.259, 5.088, -2.313], [-3.777, 0.727, -2.313], [-5.036, 2.907, -2.313], [-1.259, 0.727, -2.313], [-2.518, 2.907, -2.313], [-2.518, -1.454, -2.313], [-3.777, -0.727, -1.799], [-5.036, 1.454, -1.799], [-2.518, 1.454, -1.799], [-3.777, 3.634, -1.799], [-5.036, -2.907, -1.799], [-1.259, 3.634, -1.799], [-1.259, -0.727, -1.799], [-3.777, -0.727, -0.257], [-5.036, 1.454, -0.257], [-2.518, 1.454, -0.257], [-3.777, 3.634, -0.257], [-5.036, -2.907, -0.257], [-1.259, 3.634, -0.257], [-1.259, -0.727, -0.257], [-2.518, 0.0, 0.257], [-3.777, 2.18, 0.257], [-1.259, 2.18, 0.257], [-2.518, 4.361, 0.257], [-3.777, -2.18, 0.257], [-5.036, 0.0, 0.257], [-1.259, 6.541, 0.257], [-2.518, 0.0, 1.799], [-3.777, 2.18, 1.799], [-1.259, 2.18, 1.799], [-2.518, 4.361, 1.799], [-3.777, -2.18, 1.799], [-5.036, 0.0, 1.799], [-1.259, 6.541, 1.799], [-1.259, 0.727, 2.313], [-2.518, 2.907, 2.313], [-5.036, -1.454, 2.313], [-1.259, 5.088, 2.313], [-2.518, -1.454, 2.313], [-3.777, 0.727, 2.313], [-5.036, 2.907, 2.313], [-1.257, 0.721, 3.856], [-2.517, 2.906, 3.855], [-5.031, -1.453, 3.852], [-1.253, 5.089, 3.852], [-2.518, -1.456, 3.853], [-3.77, 0.729, 3.854], [-5.035, 2.908, 3.853], [-5.03, 1.454, 4.369], [-3.775, -0.725, 4.367], [-1.256, 3.633, 4.364], [-2.512, 1.452, 4.367], [-1.257, -0.733, 4.364], [-5.035, -2.906, 4.364], [-3.776, 3.633, 4.37], [-5.029, 1.449, 5.907], [-5.035, -2.91, 5.903], [-3.768, -0.729, 5.908], [-3.778, 3.635, 5.907], [-2.511, 1.449, 5.904], [-1.25, -0.729, 5.902], [-1.254, 3.633, 5.903], [-2.507, -0.004, 6.419], [-3.771, 2.181, 6.414], [-3.776, -2.183, 6.423], [0.007, -0.002, 6.424], [-2.516, 4.358, 6.416], [-1.256, 2.178, 6.419], [-5.03, -0.005, 6.418], [-3.776, -2.187, 7.968], [-3.771, 2.176, 7.956], [-2.515, 0.001, 7.963], [-1.262, 2.168, 7.96], [-2.52, 4.357, 7.96], [0.01, -0.01, 7.969], [-5.04, 0.001, 7.96], [-2.518, 2.9, 8.47], [-5.04, -1.458, 8.462], [-3.777, 0.727, 8.465], [-2.516, -1.455, 8.478], [-5.029, 2.901, 8.481], [-1.251, 0.718, 8.478], [-1.263, 5.08, 8.48], [-5.035, -1.46, 10.013], [-2.53, 2.893, 10.024], [-3.782, 0.736, 10.026], [-2.51, -1.458, 10.044], [-1.255, 5.082, 10.044], [-5.04, 2.904, 10.054], [-1.254, 0.73, 10.059], [-1.275, 3.618, 10.502], [-3.779, -0.72, 10.5], [-1.25, -0.729, 10.545], [-2.521, 1.445, 10.535], [-3.774, 3.627, 10.54], [-5.026, -2.896, 10.552], [-5.04, 1.449, 10.565], [-3.833, -0.471, 12.354], [-1.339, 3.267, 12.37], [-1.044, -0.43, 12.449], [-3.884, 3.398, 12.481], [-5.063, 1.462, 12.636], [-4.934, -2.81, 12.637], [-2.507, 1.368, 12.734], [-2.584, -1.288, 13.952], [-5.195, -0.587, 14.093], [-2.358, 3.624, 14.759], [-4.954, 1.567, 14.846], [-1.831, 0.468, 15.35], [-4.262, -1.873, 15.581], [-5.751, -0.091, 16.413], [-3.232, 2.111, 16.308], [-4.78, -3.884, 16.454], [-2.124, -1.656, 16.421], [-1.126, 2.162, 17.345], [-3.596, 0.013, 17.288], [-4.264, 3.28, 17.997], [-1.763, 5.452, 18.059], [-5.318, -0.565, 18.842], [-2.77, 1.537, 18.935], [-5.132, -3.358, 19.041], [-2.61, -1.197, 18.934], [-2.378, 3.596, 19.841], [-4.887, 1.551, 19.784], [-4.432, -1.674, 20.634], [-1.771, 0.363, 20.753]]}, "structure_relaxed_in_r2scan": {"lattice_angstrom": [[-1.259, 6.541, 0.0], [-5.035, -4.361, 0.0], [-1.633, 0.602, 33.61]], "species": ["Ni", "Ni", "Ni", "Ni", "Ni", "Ni", "Ni", "Si", "Si", "Si", "Si", "C", "C", "C", "C", "C", "C", "C", "C", "C", "C", "C", "C", "C", "C", "C", "C", "C", "C", "C", "C", "C", "C", "C", "C", "C", "C", "C", "C", "C", "C", "C", "C", "C", "C", "C", "C", "C", "C", "C", "C", "C", "C", "C", "C", "C", "C", "C", "C", "C", "C", "C", "C", "C", "C", "C", "C", "C", "C", "C", "C", "C", "C", "C", "C", "C", "C", "C", "C", "C", "C", "C", "C", "C", "C", "C", "C", "C", "C", "C", "C", "C", "C", "C", "C", "C", "C", "C", "C", "C", "C", "C", "C", "C", "C", "C", "C", "C", "C", "C", "C", "C", "C", "C", "C", "C", "C", "C", "C", "C", "C", "C", "C", "C", "C", "C", "C", "C", "C", "C", "C", "C", "C", "C", "C", "C", "C", "C", "C", "C", "C", "C", "C", "C", "C", "C", "C", "C", "C", "C", "C", "Si", "Si", "Si", "Si", "Ni", "Ni", "Ni", "Ni", "Ni", "Si", "Si", "Si", "Si", "Ni", "Ni", "Ni", "Ni", "Si", "Si", "Si", "Si", "Ni", "Ni", "Ni", "Ni", "Si", "Si", "Si", "Si"], "cartesian_positions_angstrom": [[-4.082, -0.505, -12.452], [-1.936, 4.074, -12.37], [-1.881, 1.457, -12.196], [-4.301, 2.097, -12.101], [-2.51, -1.499, -10.687], [-5.204, -1.561, -10.586], [-1.124, 5.288, -10.549], [-2.434, 3.12, -10.4], [-3.897, 0.434, -10.399], [-1.179, 0.545, -10.315], [-5.114, 3.15, -10.304], [-2.512, -1.46, -8.488], [-3.774, 0.726, -8.476], [-5.051, -1.46, -8.491], [-2.53, 2.909, -8.468], [-1.249, 5.111, -8.484], [-1.269, 0.721, -8.435], [-5.024, 2.919, -8.433], [-3.778, -0.741, -8.012], [-1.257, 3.643, -8.006], [-2.521, 1.454, -7.976], [-1.262, -0.734, -7.984], [-5.034, 1.46, -7.983], [-3.774, 3.644, -7.969], [-5.042, -2.9, -7.961], [-2.523, 1.46, -6.419], [-3.78, -0.73, -6.43], [-1.256, 3.646, -6.425], [-5.035, 1.455, -6.421], [-1.257, -0.725, -6.418], [-3.773, 3.645, -6.415], [-5.042, -2.896, -6.414], [-2.522, 0.0, -5.919], [-1.263, 2.192, -5.913], [-5.031, 0.004, -5.914], [-3.778, -2.176, -5.908], [-6.292, 2.186, -5.913], [-3.779, 2.186, -5.91], [-2.516, 4.369, -5.911], [-6.298, 2.178, -4.368], [-3.776, -2.183, -4.365], [-2.519, -0.003, -4.371], [-5.034, -0.006, -4.366], [-1.263, 2.181, -4.371], [-3.777, 2.179, -4.368], [-2.516, 4.361, -4.369], [-5.037, -1.459, -3.854], [-1.256, 5.086, -3.854], [-3.775, 0.726, -3.855], [-5.036, 2.902, -3.856], [-1.261, 0.727, -3.857], [-2.519, 2.908, -3.854], [-2.518, -1.455, -3.854], [-5.036, -1.454, -2.313], [-1.259, 5.088, -2.313], [-3.777, 0.727, -2.313], [-5.036, 2.907, -2.313], [-1.259, 0.727, -2.313], [-2.518, 2.907, -2.313], [-2.518, -1.454, -2.313], [-3.777, -0.727, -1.799], [-5.036, 1.454, -1.799], [-2.518, 1.454, -1.799], [-3.777, 3.634, -1.799], [-5.036, -2.907, -1.799], [-1.259, 3.634, -1.799], [-1.259, -0.727, -1.799], [-3.777, -0.727, -0.257], [-5.036, 1.454, -0.257], [-2.518, 1.454, -0.257], [-3.777, 3.634, -0.257], [-5.036, -2.907, -0.257], [-1.259, 3.634, -0.257], [-1.259, -0.727, -0.257], [-2.518, 0.0, 0.257], [-3.777, 2.18, 0.257], [-1.259, 2.18, 0.257], [-2.518, 4.361, 0.257], [-3.777, -2.18, 0.257], [-5.036, 0.0, 0.257], [-1.259, 6.541, 0.257], [-2.518, 0.0, 1.799], [-3.777, 2.18, 1.799], [-1.259, 2.18, 1.799], [-2.518, 4.361, 1.799], [-3.777, -2.18, 1.799], [-5.036, 0.0, 1.799], [-1.259, 6.541, 1.799], [-1.259, 0.727, 2.313], [-2.518, 2.907, 2.313], [-5.036, -1.454, 2.313], [-1.259, 5.088, 2.313], [-2.518, -1.454, 2.313], [-3.777, 0.727, 2.313], [-5.036, 2.907, 2.313], [-1.255, 0.728, 3.855], [-2.515, 2.908, 3.854], [-5.033, -1.454, 3.854], [-1.26, 5.088, 3.853], [-2.513, -1.454, 3.854], [-3.775, 0.725, 3.853], [-5.034, 2.906, 3.854], [-5.034, 1.451, 4.366], [-3.773, -0.729, 4.368], [-1.256, 3.634, 4.37], [-2.516, 1.453, 4.364], [-1.256, -0.726, 4.368], [-5.032, -2.906, 4.367], [-3.774, 3.633, 4.365], [-5.032, 1.451, 5.907], [-5.024, -2.906, 5.908], [-3.766, -0.728, 5.911], [-3.767, 3.634, 5.905], [-2.513, 1.455, 5.906], [-1.251, -0.725, 5.91], [-1.252, 3.635, 5.911], [-2.508, 0.002, 6.424], [-3.774, 2.18, 6.418], [-3.763, -2.182, 6.424], [0.008, 0.002, 6.424], [-2.511, 4.362, 6.424], [-1.251, 2.177, 6.416], [-5.027, -0.002, 6.421], [-3.768, -2.181, 7.969], [-3.777, 2.181, 7.961], [-2.511, 0.002, 7.972], [-1.255, 2.182, 7.959], [-2.51, 4.362, 7.97], [0.004, 0.002, 7.972], [-5.031, 0.0, 7.964], [-2.519, 2.902, 8.463], [-5.03, -1.456, 8.468], [-3.772, 0.733, 8.469], [-2.508, -1.454, 8.483], [-5.034, 2.907, 8.482], [-1.251, 0.735, 8.472], [-1.251, 5.09, 8.482], [-5.036, -1.455, 10.018], [-2.531, 2.894, 10.024], [-3.778, 0.742, 10.034], [-2.512, -1.452, 10.049], [-1.259, 5.088, 10.047], [-5.047, 2.902, 10.058], [-1.252, 0.738, 10.054], [-1.28, 3.623, 10.49], [-3.78, -0.715, 10.495], [-1.253, -0.719, 10.541], [-2.517, 1.447, 10.495], [-3.775, 3.625, 10.528], [-5.028, -2.89, 10.544], [-5.038, 1.447, 10.557], [-3.857, -0.45, 12.336], [-1.346, 3.232, 12.344], [-1.042, -0.421, 12.446], [-3.914, 3.382, 12.471], [-5.082, 1.44, 12.651], [-4.912, -2.791, 12.699], [-2.496, 1.347, 12.932], [-2.629, -1.307, 13.931], [-5.21, -0.602, 14.086], [-2.397, 3.591, 14.696], [-4.994, 1.528, 14.875], [-1.889, 0.48, 15.318], [-4.305, -1.936, 15.531], [-5.825, -0.108, 16.388], [-3.283, 2.143, 16.316], [-4.816, -3.913, 16.472], [-2.178, -1.672, 16.388], [-1.183, 2.15, 17.297], [-3.646, 0.02, 17.206], [-4.314, 3.302, 17.995], [-1.829, 5.418, 18.046], [-5.357, -0.585, 18.786], [-2.848, 1.526, 18.908], [-5.214, -3.355, 19.004], [-2.671, -1.181, 18.882], [-2.334, 3.489, 19.933], [-4.98, 1.57, 19.714], [-4.426, -1.678, 20.589], [-1.865, 0.335, 20.721]]}}], "notes_on_the_results": {"notes": ["at hole barriers under 0.59 eV the Fermi level is inside r²SCAN's own valence band, whose holes may hold the barrier up"]}, "run_times": ["structure search with the learned potential PET-MAD (180 atoms): 1,317 s on 16 vCPUs (AMD EPYC).", "r²SCAN relaxation in our DFT code (180 atoms): 341 s on 16 vCPUs (Intel Xeon).", "r²SCAN single point in our DFT code (180 atoms): 944 s on 16 vCPUs (AMD EPYC)."]}